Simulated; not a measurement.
{"series": "TaH(Cp)* (Cp is cyclopentadienyl, C5H5), on the clean faces of conductors", "what_changes": "the face", "about": "These values are gathered from the members' own records, and the series may have further members that aren't given here. A pair of members is compared in the methods that have both. The methods disagree on it if two put it in opposite orders, each by more than any stated margin, and it's otherwise too close to tell if one is within that margin. Signs are counted likewise. A percentage is null where the mean size is within the margin. Agreement between methods doesn't show that they're right.", "quantities": [{"quantity": "the energy of Ta(solid) + 5 CH4(g) → TaH(Cp)* + 7 H2(g), in eV", "methods_and_checks": ["Plane-wave PAW DFT. rev-vdW-DF2 made the structures and vibrations, from starts that learned potentials proposed, and r²SCAN+rVV10, optB88-vdW and RPBE are single points on those structures. optB88-vdW is close kin to rev-vdW-DF2, so their agreement shows little, and RPBE has no dispersion, so it binds large fragments too weakly. A star marks what is adsorbed. Each fragment is alone in its cell on a clean face, where a film that grows is crowded and rough. Energies are electronic, with no zero-point energy unless they say so. Against 9 binding energies of H, O and small molecules on Ru, Rh and Ir, derived from measurements, the mean absolute error was 0.33 eV (29% of the mean size) in rev-vdW-DF2, 0.49 (43%) in r²SCAN+rVV10, 0.33 (29%) in optB88-vdW and 0.29 (25%) in RPBE. In rev-vdW-DF2, all of them were too strong. RPBE's error is mostly that of NH₃ and two alkanes, which it binds too weakly or not at all. In rev-vdW-DF2, 7 differences between them of over 0.2 eV (0.61 on average) were 25% off, and 100% had the right sign. So rev-vdW-DF2 missed our pass mark (0.2 eV and 25%, with differences under 50% off and 85% right in sign). Trends between faces are barely tested. No measured case had a halogen, a precursor or a large ligand, or was on Mo or a compound. In all 26 whole reactions that were checked against tabulated enthalpies (of metal halides, carbonyls and RuO₄), all four methods put the way from the gaseous precursor to the film too far uphill, by a mean 1.6 to 1.9 eV a molecule (47% to 57% of the mean size). Their spread doesn't show this error, and how it's shared among the steps is unknown."], "members": [{"member": "TaSi₂(10-12)", "rev-vdW-DF2": 3.14, "r²SCAN+rVV10": 3.53, "optB88-vdW": 3.2, "RPBE": 4.44}, {"member": "ε-TaN(10-11)", "rev-vdW-DF2": 3.05, "r²SCAN+rVV10": 3.53, "optB88-vdW": 2.98, "RPBE": 4.52}], "agreement": {"margin": 0.05, "all methods but RPBE": {"on_each_member's_sign": {"agree": 2, "disagree": 0}, "on_each_pair's_order": {"agree": 0, "disagree": 0, "too_close_to_tell": 1}}, "all methods": {"on_each_member's_sign": {"agree": 2, "disagree": 0}, "on_each_pair's_order": {"agree": 0, "disagree": 1}}, "r²SCAN+rVV10 against rev-vdW-DF2": {"on_each_member's_sign": {"agree": 2, "disagree": 0}, "on_each_pair's_order": {"agree": 0, "disagree": 0, "too_close_to_tell": 1}, "mean_difference": 0.435, "mean_absolute_difference_as_percent_of_the_mean_size": 14.1, "mean_absolute_difference_in_changes_between_members_as_percent_of_their_mean_size": 100.0}, "optB88-vdW against rev-vdW-DF2": {"on_each_member's_sign": {"agree": 2, "disagree": 0}, "on_each_pair's_order": {"agree": 1, "disagree": 0}, "mean_difference": -0.005, "mean_absolute_difference_as_percent_of_the_mean_size": 2.1, "mean_absolute_difference_in_changes_between_members_as_percent_of_their_mean_size": 144.4}, "RPBE against rev-vdW-DF2": {"on_each_member's_sign": {"agree": 2, "disagree": 0}, "on_each_pair's_order": {"agree": 0, "disagree": 1}, "mean_difference": 1.39, "mean_absolute_difference_as_percent_of_the_mean_size": 44.7, "mean_absolute_difference_in_changes_between_members_as_percent_of_their_mean_size": 188.9}}}]}